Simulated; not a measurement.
{"formula": "CdAmTiSbO7", "space_group": "Imma", "property": "refractive index and optical absorption", "method": {"name": "r²SCAN by independent particles, moved to HSE06's gap, without excitons, local fields, phonons or spin–orbit coupling", "program": "dft", "known_error": "We have no test on magnets, and in our tests on 54 other crystals with direct gaps over 1.2 eV, it missed the refractive index measured below the gap by 3% on average."}, "notes": ["Spin–orbit coupling, which is left out, splits a partly filled f shell, and may change the gap and this spectrum markedly.", "The onsets share the error of HSE06's gap. We have no test on such magnets, and in our tests on four magnetic dioxides of actinides HSE06 missed the measured gap by 0.3 eV on average.", "Coordinates of k are in the reciprocal axes of the conventional cell.", "The remaining notes are on the crystal's structure and ground state.", "Nearly all the compounds of Am from which the hull is built are copies of like elements' compounds, so a missing competing phase is likelier than usual.", "A partly filled 5f shell has several states in r²SCAN, and a calculation can end in one that is up to 0.1 eV per atom above the lowest, with another gap and another ranking of the magnetic orders. In our tests against measurement, r²SCAN bound trivalent americium too weakly, by about 0.8 eV for each Am atom, and tetravalent by 0.4. So it can make americium divalent where it really isn't.", "The ground state's moments on americium are the spins alone, without the orbital moments that spin–orbit coupling brings. In trivalent americium, the usual kind, the orbital moment cancels the spin, so americium may really have no moment.", "r²SCAN puts the filled 5f levels of americium too high and the empty ones too low, so the real gap may be much wider than r²SCAN's, as it was by 1.5 to 2 eV in our tests of three dioxides.", "r²SCAN can choose the wrong magnetic order, or give one to a crystal that really has none."], "caution": "Some of these results are doubtful; see the notes after them.", "structure": {"cell": {"a": 7.22, "b": 7.392, "c": 10.224}, "sites": [["Cd", "4c", 0.25, 0.25, 0.25], ["Am", "4a", 0, 0, 0], ["Ti", "4d", 0.25, 0.25, 0.75], ["Sb", "4b", 0, 0, 0.5], ["O", "4e", 0, 0.25, 0.1296], ["O", "4e", 0, 0.25, 0.423], ["O", "4e", 0, 0.25, 0.8237], ["O", "16j", 0.1998, 0.056, 0.6237]], "relaxed_in": "r²SCAN", "starting_structure": "a guess, made by putting other elements into another crystal's structure, with its cell estimated from like compounds, by learned potentials and a fit to DFT's volumes"}, "values": {"refractive_index_at_long_wavelengths": 2.1, "electronic_permittivity": 4.42, "refractive_index_at_589_nm": 2.18, "refractive_index_at_589_nm_by_polarisation": {"along a": 2.16, "along b": 2.24, "along c": 2.13}, "birefringence_at_long_wavelengths": 0.062, "birefringence_at_589_nm": 0.108, "abbe_number": null, "onset_of_direct_absorption_at_1_per_μm_eV": 2.73, "onset_above_band_gap_eV": 0.19, "onset_of_direct_absorption_at_10_per_μm_eV": 2.78, "direct_absorption_at_589_nm_per_μm": 0, "efficiency_of_an_ideal_solar_cell_0.5_μm_thick_by_direct_absorption_percent": 5.9}, "ground_state": {"method": "r²SCAN", "program": "dft", "energy_above_hull_meV_per_atom": 0, "magnetic_order": "ferromagnetic", "kind_of_order_is_decided_in_this_method": false}, "notes_on_the_results": {"notes": ["Every transition is moved up by 1.95 eV, which makes the least direct gap 2.66 eV, as in HSE06. The band gap in HSE06 is 2.54 eV, and without phonons nothing is absorbed between the two.", "The transition across r²SCAN's least direct gap, at the zone-boundary point k = (0.5, 0, 0.5), is forbidden or nearly so: its Kane energy 2|p|²/m is under 0.01 eV. No transition at that point up to 3.0 eV higher has a mean Kane energy of 1 eV.", "Some polarisation reaches 1 per μm at 2.72 eV, and at 2.80 eV all of them do, a spread of 0.08 eV. By axis, it is first reached at 2.75 eV along a, 2.72 eV along b and 2.80 eV along c.", "Up to 10 eV, the mean ε₂, smoothed by 0.1 eV, has peaks of 0.89 at 2.8 eV, 1.7 at 3.8 eV and 5.7 at 6.6 eV.", "The mean index rises by 0.1003 from 656 to 486 nm, for an Abbe number of 11.8, which doesn't count, since the crystal absorbs at or near those wavelengths.", "Sunlight (AM1.5G) offers 5.7 mA/cm² above the band gap of 2.54 eV, of which a film 500 nm thick on a mirror, with no reflection at its front, absorbs 2.9 by direct transitions. With only the radiative loss of a perfect absorber with that gap, a film's efficiency would be 5.9%. That is as uncertain as the absorption near the edge.", "The shift exceeds the gap that it corrects, so the strength of the absorption near the edge is uncertain. Where that absorption is strong, the index is uncertain too, even at long wavelengths. In a magnet one shift for all transitions is crude, and those within an ion's own shell, which colour many such crystals, are missing. With Am, spin–orbit coupling could lower the edge by anything from almost nothing to about 1.2 eV, and no value from this spectrum is corrected for that. If p, d or f levels of Am and Sb form a band edge, spin–orbit coupling mixes them, which can brighten a weak or forbidden transition, though not one that parity forbids, and can shrink the spread between polarisations. r²SCAN misplaces the f levels of Am, so the transitions from or to them are unreliable.", "The remaining notes are on the crystal's structure and ground state.", "The magnetic order is undecided, since the lowest states are too close to rank with confidence.", "The gap depends on the order: in r²SCAN and on the same k-points, another state, with opposed spins and no net moment, has a gap that is 0.07 eV wider."]}, "run_times": {"this_property": ["HSE06 single point with band energies, 2 runs (22 atoms, 3×3×3 k-mesh, bands at 10 k-points, spin-polarised): 6.7 to 8.4 min each on 16 vCPUs (Intel Xeon).", "PBEsol+U single point, 2 runs (22 atoms, 2×2×2 k-mesh, spin-polarised): 17 to 25 s each on 4 vCPUs (Intel Xeon).", "PBEsol+U search for the lowest filling of the orbitals (22 atoms, 2×2×2 k-mesh, spin-polarised, light settings): 17 s on 4 vCPUs (Intel Xeon).", "r²SCAN single point with independent-particle optics, 2 runs (22 atoms, 192 k-points, spin-polarised): 1.9 min (1 k-point for the optics, 62 empty bands) and 19 min (96 empty bands, k·p interpolation between the k-points) on 16 vCPUs (Intel Xeon).", "Together these used 9.8 vCPU-hours."]}}